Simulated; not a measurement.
{"material": "amorphous Si₂N₂O", "defect": "Ga in place of Si", "method": "These results are calculated by density functional theory, in the hybrid HSE06 unless a key names another functional. The film is modelled by 6 periodic cells, with no surface, which were chosen from 32 for a low energy, a wide gap and few dangling bonds. First the learned potential PET-MAD-S 1.6 quenched 1 from the melt at about 60 K/ps, with springs to keep hot anions from pairing; learned NEP potentials quenched 5 from the melt at about 4 K/ps and a chosen density, with springs against gas molecules, and the learned PET-MAD-S 1.6 annealed those. r²SCAN then aged each by keeping whichever of over 100 local disturbances lowered it, and r²SCAN+rVV10 relaxed it to zero stress. Plain r²SCAN then relaxed its atoms once more. Each site is a random Si atom of a cell. The film only relaxes about the defect, and isn't melted or annealed with it, so an impurity that was there during growth may be bonded otherwise. Our plane-wave PAW DFT code relaxed each charge at fixed volume and spin, first in r²SCAN (500 eV) from distorted starts and from the neighbouring charges' structures, and then in HSE06 (450 eV) from the best of those, at the k-point (¼, ¼, ¼), with Γ too for the band edges. Spin–orbit coupling and zero-point motion are left out. Charged cells have Kumagai and Oba's correction, and vertical levels that of Gake et al., both in our own code, with the film's dielectric constants from perturbation theory in r²SCAN, at Γ in one to three of its cells.", "known_error": "In our tests, mostly on vacancies, H and main-group guests in oxides and nitrides, a site's thermodynamic level in HSE06 moved by 0.05 eV in VASP at the same structures (root mean square), by 0.2 in a cell four times as large, and by 0.2 with 60% more starts, which moved a mean of six sites by 0.1. Most hardly moved, and a few by 1 eV or more. Those starts moved HSE06's vertical levels by 0.4 eV, and formation energies in both HSE06 and r²SCAN by 0.2, apart from two sites in Si₃N₄. Where we compared them, HSE06's gaps of such cells lay from about 1.5 eV under measured ones (SiO₂ and AlN) to about 1 over (Nb₂O₅), so whether a level near an edge is in a real film's gap isn't settled.", "check_against_measurements": "We found no measured level of an identified defect in an amorphous nitride. In HSE06, eleven vertical levels in amorphous oxides were 0.9 eV from measured absorption, photoemission and detrapping energies (root mean square), which misses our bar of 0.6, though an absorption also has the attraction that these leave out. The error in a change was 1.2 eV, against 2.1 for predicting none. HSE06's thermodynamic levels in two silicate glasses failed against redox potentials in melts: under 80% of pairs were in order, and changes were worse than predicting none. A melt compensates each charge and these cells don't, and the errors follow the defect's charge, by about 1 eV for each unit.", "definitions": "A level is the Fermi level at which two relaxed charges are equal in energy, whatever barrier lies between them. A vertical level keeps the atoms of its first charge, and has no attraction between electron and hole. Each method's edges are its own highest filled and lowest empty levels of the same cell with nothing added. They can be tail states, and they and the film's own traps can lie on the miscoordinated atoms that a fast quench leaves. U is the level at which a charge gains an electron less that at which it loses one. It is given only at sites where every carrier is on or beside the defect, and the spin on the Ga changes in both steps with no bond between anions made or broken, so its mean needn't be the difference of the mean levels. A carrier counts as spread if under about half of it lies in a sphere of 15 atoms' volume. So small a cell can't hold a shallow, hydrogen-like state. A state with no unpaired electron is spin-restricted. Each method has its own state of each charge, which is the lowest that it found, except that one with a spread carrier has to be 0.7 eV lower to count, and one with a carrier trapped elsewhere 0.5 eV. Charges that weren't tried can be lower, as the film itself can trap further carriers. A bond is any contact within 0.45 Å of the covalent radii's sum that no third atom bridges at over 80°. Formation energies have the Fermi level at the method's own valence edge, and exchange atoms with α-Ga and Si. They leave out what the glass itself gained, where undoing the defect shows a gain. If the Ga held all the change, its formal valence would be the charge plus 4.", "charges_tried": ["0", "−1", "−2"], "charges_left_out_as_too_large_for_the_cell": ["−3"], "sites": 6, "levels": [{"charges": "0/−1", "above_valence_edge_in_hse06_ev": {"mean": 0.87, "standard_deviation": 0.3, "sites": 6}, "below_conduction_edge_in_hse06_ev": {"mean": 3.81, "standard_deviation": 0.46, "sites": 6}, "above_valence_edge_by_site_in_hse06_ev": [0.6, 0.68, 0.78, 0.99, 0.75, 1.43], "above_valence_edge_where_all_carriers_are_on_or_beside_the_defect_in_hse06_ev": {"mean": 0.81, "standard_deviation": 0.16, "sites": 3}, "above_valence_edge_in_r2scan_ev": {"mean": 0.4, "standard_deviation": 0.26, "sites": 6}, "notes_on_hse06": ["At 3 of the 6 sites a carrier lies mainly on the film's atoms beyond the defect's first neighbours at charge 0, in a trap that the film has anyway or that the defect made.", "At 3 of the 6 sites the spin changes on the atoms beside the Ga, and hardly on the Ga itself."]}, {"charges": "−1/−2", "above_valence_edge_in_hse06_ev": {"mean": 4.39, "standard_deviation": 0.52, "sites": 6}, "below_conduction_edge_in_hse06_ev": {"mean": 0.29, "standard_deviation": 0.39, "sites": 6}, "above_valence_edge_by_site_in_hse06_ev": [4.86, 4.37, 3.89, 4.62, 4.96, 3.67], "above_valence_edge_where_all_carriers_are_on_or_beside_the_defect_in_hse06_ev": {"mean": 4.96, "sites": 1}, "above_valence_edge_in_r2scan_ev": {"mean": 3.64, "standard_deviation": 0.53, "sites": 6}, "notes_on_hse06": ["At 5 of the 6 sites a carrier lies mainly on the film's atoms beyond the defect's first neighbours at charge −2, in a trap that the film has anyway or that the defect made.", "At 1 of the 6 sites it lies above the conduction edge, so charge −2 is at best metastable."]}], "vertical_levels": [{"from_charge": "0", "to_charge": "−1", "above_valence_edge_in_hse06_ev": {"mean": 2.07, "standard_deviation": 0.39, "sites": 3}, "below_conduction_edge_in_hse06_ev": {"mean": 2.64, "standard_deviation": 0.32, "sites": 3}, "above_valence_edge_by_site_in_hse06_ev": [null, 1.72, null, 2.49, 1.99, null], "notes_on_hse06": ["At 3 of the 6 sites there is no value, as a carrier lay away from the defect, the orbital nearest the gap wasn't the defect's, the changed state wasn't found on it, or a calculation failed. The mean leaves such sites out."]}, {"from_charge": "−2", "to_charge": "−1", "above_valence_edge_in_hse06_ev": {"mean": 3.18, "sites": 1}, "below_conduction_edge_in_hse06_ev": {"mean": 1.53, "sites": 1}, "above_valence_edge_by_site_in_hse06_ev": [null, null, null, null, 3.18, null], "notes_on_hse06": ["At 5 of the 6 sites there is no value, as a carrier lay away from the defect, the orbital nearest the gap wasn't the defect's, the changed state wasn't found on it, or a calculation failed. The mean leaves such sites out."]}], "states_in_hse06": [{"charge": "0", "sites_by_where_its_carriers_lie": {"some trapped elsewhere in the film": 3, "on or beside the defect": 3}, "sites_where_it_is_the_lowest_of_the_charges_tried_somewhere_in_the_gap": 6, "sites_by_unpaired_electrons": {"1": 6}, "sites_by_element_with_most_spin": {"N": 6}, "the_guests_spin_and_bonds_are_of": "the 3 of these sites with no carrier elsewhere", "spin_on_the_added_Ga_where_the_state_has_unpaired_electrons": {"mean": 0.0, "standard_deviation": 0.01, "sites": 3}, "bonds_of_the_added_Ga": {"N": {"mean_number": 3.3, "mean_length_angstrom": 1.91}, "O": {"mean_number": 0.7, "mean_length_angstrom": 1.86}}, "formation_energy_in_r2scan_ev": {"mean": 3.34, "standard_deviation": 0.62, "sites": 6}}, {"charge": "−1", "sites_where_it_is_the_lowest_of_the_charges_tried_somewhere_in_the_gap": 6, "sites_by_unpaired_electrons": {"0": 6}, "bonds_of_the_added_Ga": {"N": {"mean_number": 3.0, "mean_length_angstrom": 1.92}, "O": {"mean_number": 1.2, "mean_length_angstrom": 1.88}}, "formation_energy_in_r2scan_ev": {"mean": 3.74, "standard_deviation": 0.61, "sites": 6}}, {"charge": "−2", "sites_by_where_its_carriers_lie": {"some trapped elsewhere in the film": 5, "on or beside the defect": 1}, "sites_where_it_is_the_lowest_of_the_charges_tried_somewhere_in_the_gap": 5, "sites_by_unpaired_electrons": {"1": 6}, "sites_by_element_with_most_spin": {"Si": 5, "Ga": 1}, "the_guests_spin_and_bonds_are_of": "the 1 of these sites with no carrier elsewhere", "spin_on_the_added_Ga_where_the_state_has_unpaired_electrons": {"mean": 0.54, "sites": 1}, "bonds_of_the_added_Ga": {"N": {"mean_number": 3.0, "mean_length_angstrom": 1.96}}, "formation_energy_in_r2scan_ev": {"mean": 7.38, "standard_deviation": 0.75, "sites": 6}}], "film": {"cells": 6, "atoms_in_a_cell": {"N": 44, "O": 22, "Si": 44}, "atoms_of_all_its_cells_by_number_of_bonds_in_r2scan": {"N": {"2": 3, "3": 257, "4": 4}, "O": {"2": 128, "3": 4}, "Si": {"4": 259, "5": 5}}, "density_in_r2scan_rvv10_g_per_cm3": 2.84, "static_dielectric_constant_in_r2scan": 6.31, "electronic_dielectric_constant_in_r2scan": 3.33, "gap_in_hse06_ev": 4.68, "gap_in_r2scan_ev": 3.73, "cells_found_to_trap_one_hole_stably_with_nothing_added_in_hse06": "6 of 6", "level_of_that_hole_above_valence_edge_in_hse06_ev": {"mean": 0.44, "standard_deviation": 0.3, "sites": 6}, "cells_found_to_trap_one_electron_stably_with_nothing_added_in_hse06": "6 of 6", "level_of_that_electron_above_valence_edge_in_hse06_ev": {"mean": 3.75, "standard_deviation": 0.5, "sites": 6}}, "run_times": ["a batch of r²SCAN relaxations in our DFT code, 69 runs (110 atoms): 11 to 597 s each on 16 vCPUs (AMD EPYC, Intel Xeon).", "a batch of r²SCAN single points in our DFT code, 6 runs (110 atoms): 8 to 13 s each on 16 vCPUs (AMD EPYC).", "a batch of HSE06 relaxations in our DFT code, 30 runs (110 atoms): 47 to 1,254 s each on 16 vCPUs (AMD EPYC).", "a batch of HSE06 single points in our DFT code, 10 runs (110 atoms): 23 to 284 s each on 16 vCPUs (AMD EPYC)."]}